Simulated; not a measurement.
{"formula": "Zr2IrPt", "space_group": "Amm2", "property": "plasma frequency and Fermi velocity", "method": {"name": "r²SCAN", "program": "The DFT code and BoltzTraP2 26.3.1", "known_error": "In our tests on 28 metals, its plasma frequencies missed the measured ones by 13% in the median and were mostly too high, most of all in the magnets Fe and FeSn, at 1.7 and 2.6 times the measured."}, "notes": ["BoltzTraP2 interpolated the bands from 1120 irreducible k-points. The sums over the Fermi surface are at 300 K, without spin–orbit coupling. The plasma frequency is Drude's, unscreened. All electrons are taken to have one mean free path λ, which isn't calculated. Correlations that make electrons heavier are left out."], "structure": {"cell": {"a": 4.315, "b": 3.372, "c": 10.308}, "sites": [["Zr", "2a", 0, 0, 0], ["Zr", "2b", 0.5, 0, 0.2847], ["Ir", "2a", 0, 0, 0.7381], ["Pt", "2b", 0.5, 0, 0.5532]], "relaxed_in": "r²SCAN", "starting_structure": "a calculated one from the Alexandria database"}, "values": {"plasma_frequency_eV": 4.49, "rms_fermi_velocity_1e5_m_per_s": 4.43, "resistivity_times_mean_free_path_1e-16_ohm_m2": 11.7, "lowest_plasma_frequency_eV": 3.78, "highest_plasma_frequency_eV": 4.9, "resistivity_times_mean_free_path_along_best_axis_1e-16_ohm_m2": 9.87, "resistivity_times_mean_free_path_along_worst_axis_1e-16_ohm_m2": 15.4}, "ground_state": {"method": "r²SCAN", "program": "dft", "energy_above_hull_meV_per_atom": 11, "magnetic_order": "none"}, "notes_on_the_results": {"notes": ["The plasma frequency is 4.90 eV along b, 4.70 along a and 3.78 along c, with a root mean square of 4.49. On their own k-mesh, these sums have 0.74 states per eV and atom at the Fermi level.", "The resistivity times λ is 9.87 × 10⁻¹⁶ Ω m² along b, 11.2 along a and 15.4 along c, with a harmonic mean of 11.7."]}, "run_times": {"this_property": ["r²SCAN single point with band energies, 4 runs (4 atoms, 576 k-points): from 23 s (bands at 192 k-points) to 54 s (bands at 320 k-points) on 4 vCPUs (Intel Xeon), summing to 2.6 min.", "r²SCAN single point with band energies (4 atoms, 576 k-points, bands at 1,120 k-points): 10 s on 16 vCPUs (AMD EPYC).", "BoltzTraP2, band interpolation and Boltzmann transport, 3 runs (4 atoms): from 4 s (3 bands, 192 irreducible k-points) to 9 s (4 bands, 1,120 irreducible k-points) on 4 vCPUs (AMD EPYC), summing to 17 s.", "Together these used 14 vCPU-minutes."]}}